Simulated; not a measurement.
{"formula": "MnPd7P2", "space_group": "I4/mmm", "property": "surface energy and work function", "of": {"face": "(1 0 1)", "terminations": ["half a plane of Pd, with Mn at 0.40 Å beneath it as cut", "half a plane of Pd, with Pd at 0.57 Å and P at 0.87 Å beneath it as cut"]}, "method": {"name": "r²SCAN on a slab", "program": "dft", "known_error": "In our r²SCAN tests on four faces of Fe and Ni, work functions were 0.25 to 1.0 eV too low, and Fe's mean surface energy matched measurement; other magnets' are untested."}, "notes": ["The slab was started in the crystal's magnetic order, and no other was tried at the face.", "The surface stress is rough: in our test on one face of a metal, it went from 0.8 to 1.9 N/m with the mesh and the thickness.", "The moments are sizes, for each element's outermost atoms, however deep those lie. Each is within a sphere whose radius is about 0.4 of its atom's shortest bond, so a change in that bond at the face changes the value by that alone.", "The cut leaves half of one plane on each side, and a face that ends in a whole plane can have very different values.", "The slab's two sides differ, so its energy and stress are their means, and any pair of numbers is in the order of the terminations.", "The slab is bare and stoichiometric. A learned potential (PET-OMat) chose its cut and starting positions, from which r²SCAN relaxed it, with its middle held. A reconstruction may have been missed, and no other thickness was tried.", "The remaining notes are on the crystal's structure and ground state.", "r²SCAN can give a metal moments that are too large, or that the real one lacks, and can choose the wrong order."], "values": {"mean_surface_energy_J_per_m2": 1.4, "work_function_eV": [4.28, 4.58], "mean_tensile_surface_stress_averaged_over_directions_N_per_m": 1.5, "outer_atoms_move_out_from_slab_middle_A": [{"Pd": -0.09}, {"Pd": -0.14}], "moment_within_spheres_of_topmost_atoms_μB": [{"Mn": 4.33}, {"Mn": 4.25}], "their_moment_within_spheres_in_the_crystal_μB": [{"Mn": 4.31}, {"Mn": 4.31}]}, "structure": {"cell": {"a": 3.94, "c": 19.409}, "sites": [["Mn", "2a", 0, 0, 0], ["Pd", "2b", 0, 0, 0.5], ["Pd", "4d", 0, 0.5, 0.25], ["Pd", "8g", 0, 0.5, 0.1035], ["P", "4e", 0, 0, 0.3292]], "relaxed_in": "r²SCAN", "starting_structure": "a calculated one from the Alexandria database", "slab": {"atoms": 60, "thickness_A": 11.6, "surface_cell": {"a": 3.94, "b": 19.8, "gamma": 90.0}}}, "ground_state": {"method": "r²SCAN", "program": "dft", "energy_above_hull_meV_per_atom": 16, "magnetic_order": "ferromagnetic"}, "notes_on_the_results": {"notes": ["The cut breaks 21.8 Pd–Pd (2.79 to 2.84 Å), 12.8 Mn–Pd (2.79 to 2.81 Å) and 10.3 Pd–P (2.36 to 2.50 Å) bonds per nm², for the two new faces together.", "Another cut of this face gives 1.36 J/m², as the mean of its two sides."]}, "run_times": {"this_property": ["The learned potential PET-OMat, first guess at the structure, which DFT may not use (10 atoms): 9 s on 4 vCPUs (Intel Xeon).", "The learned potential PET-OMat, screening and relaxations of candidate slabs, 3 runs (at most 96 atoms): from 83 s (1 face) to 4.2 min (13 faces) on 16 vCPUs (AMD EPYC), summing to 7.0 min.", "r²SCAN relaxation in a fixed cell, 5 runs (spin-polarised, cell with vacuum): from 85 s (40 atoms, 49 k-points, 4 steps) to 13 min (80 atoms, 20 k-points, 5 steps) on 16 vCPUs, summing to 33 min.", "r²SCAN single point, 10 runs (spin-polarised): from 61 s (20 atoms, 700 k-points) to 8.4 min (30 atoms, 84 k-points, cell with vacuum) on 16 vCPUs, summing to 33 min.", "Together these used 19 vCPU-hours.", "These runs were for 5 cuts of its faces together."]}}